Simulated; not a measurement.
{"step": "AlI3* + CuI* → AlI4* + Cu*", "face": "θ-CuAl₂(101)", "about": "Part of a network of reactions for the thermal atomic layer deposition of CuAl2 on itself. The slab was cut from the crystal at rev-vdW-DF2's lattice (a = 6.044, c = 4.870 Å), and is 6.3 Å thick, with its lowest 42% of atoms held and Al and Cu outermost. In rev-vdW-DF2 its surface energy is 20% above that of the lowest face that was tried, (001), at chemical potentials midway between those of the film's equilibria with its two neighbouring solids. In rev-vdW-DF2's tests of this slab with Cl, CO and an adatom, a finer k-mesh than the energies' moved an energy of adsorption by up to 0.03 eV (2.5%), a wider cell (where the site was the same) by 0.01 eV (1.1%), and more held layers by 0.11 eV (10.4%), where the percentages are of those energies' mean size. By rev-vdW-DF2's static energies this ending would take up more Al even at the film's Al-poor limit, so a lone fragment here binds to a face that would probably be partly covered. The film is taken to be this form of the crystal, though it may grow in another, or be amorphous.", "method": "Plane-wave PAW DFT in our DFT code. rev-vdW-DF2 made the structures and vibrations, from starts that learned potentials proposed, and r²SCAN+rVV10, optB88-vdW and RPBE are single points on those structures. optB88-vdW is close kin to rev-vdW-DF2, so their agreement shows little, and RPBE has no dispersion, so it binds large fragments too weakly. A star marks what is adsorbed. Each fragment is alone in its cell on a clean face, where a film that grows is crowded and rough. Energies are electronic, with no zero-point energy unless they say so. The slab is Al48Cu24, with its lowest 30 atoms held, in a cell of 1.41 nm² by 25 Å, with a dipole correction. Its k-mesh is 2×2 shifted for structures and 3×3 shifted for energies, which are extrapolated from a Gaussian smearing of 0.2 eV. Each energy had a search for lower electronic states. rev-vdW-DF2's also tested for a magnet, and the other methods have spin only where it found one. Wavenumbers are with the slab held still, so by the reduced mass the stretch of a bond to one of its atoms is too low, by up to about half where that atom is much the lighter. Reactants and products are each at their lowest found, and apart, from runs that aren't among those timed here. For a metal complex that any cycle doses, a whole silane, H2, O2, O3 and N2O, that is only among the forms in which it lands from the gas. Atoms count as bonded within 1.22 times the sum of their covalent radii plus 0.1 Å, and hollows of different stacking aren't told apart.", "search": "The learned potential PET-MAD began 18 scans and 40 guesses with the bonds half made, and refined the lowest, which it also tried at 24 other places. Another learned potential climbed from 32 copies of the lowest tops. DFT tried 2 of the lowest paths, and a lower one may exist. Moves between sites and conformers are taken to be faster than the step. One calculator jumped between all these structures, which is the likely cause of any warning on its trajectory's energy.", "known_errors": ["Against 15 barriers of small molecules on Ru, Rh, Ir and NiAl, derived from measurements (three are those of functionals that match molecular beams, one of them RPBE), the mean absolute error was 0.41 eV (46% of the mean size) in rev-vdW-DF2, 0.50 (55%) in r²SCAN+rVV10, 0.35 (39%) in optB88-vdW and 0.16 (18%) in RPBE. On average rev-vdW-DF2 put the 7 from the gas 0.56 eV (77%) too low, the 5 splittings on the surface 0.29 eV (31%) too low and the 3 recombinations 0.28 eV (22%) too high. In rev-vdW-DF2, 29 differences between them of over 0.2 eV (0.87 on average) were 58% off, and 86% had the right sign. So rev-vdW-DF2 missed our pass mark (0.2 eV and 25%, with differences under 50% off and 85% right in sign). RPBE met it. Trends between faces are barely tested. No measured case had a halogen, a precursor or a large ligand, or was on Mo or a silicide.", "In all 26 whole reactions that were checked against tabulated enthalpies (of metal halides, carbonyls and RuO₄), all four methods put the way from the gaseous precursor to the film too far uphill, by a mean 1.6 to 1.9 eV a molecule (47% to 57% of the mean size). Their spread doesn't show this error, and how it's shared among the steps is unknown.", "A random 162 steps were searched again on PET-MAD alone, about three times as hard and from another seed. In rev-vdW-DF2 its top was over 0.1 eV lower (about 14% of a typical barrier) in 24, and that much higher in 11. Only 10 of the lower ones were converged saddles that lead to the products, and those were at most 0.5 eV lower.", "As a test of the program alone, VASP made r²SCAN+rVV10 single points on the same structures for 1099 steps of smaller fragments without spin. Its barriers differed from our DFT code's by a mean 0.004 eV (0.6% of their mean size), and by at most 0.03."], "outcome": "The top is a saddle that was converged on DFT's forces, with a negative curvature along its mode. DFT relaxations from its two sides gave the structures before and after it. Those could stop at 0.05 eV/Å, so either may be a shelf and no true minimum.", "top_above_the_reactants_eV": {"rev-vdW-DF2": 0.45, "r²SCAN+rVV10": 0.53, "optB88-vdW": 0.46, "RPBE": 0.67, "range": "0.22 eV, 42% of their mean size (0.08 eV without RPBE)"}, "reaction_energy_eV": {"rev-vdW-DF2": 0.8, "r²SCAN+rVV10": 1.11, "optB88-vdW": 0.75, "RPBE": 0.71, "range": "0.40 eV, 47% of their mean size (0.36 eV without RPBE)", "signs": "agree"}, "rates": {"about": "By transition-state theory, at kT/h over the highest in free energy of the top and the two sides, with no tunnelling, diffusion or count of equivalent paths. Where two fragments meet, a constant is per site, and is to be multiplied by both coverages. The adsorbate's atoms vibrate harmonically on a rigid slab, with imaginary modes and those under 50 cm⁻¹ raised to that, which understates the entropy of what is loosely bound.", "°C": [200, 300, 400], "backward": {"rev-vdW-DF2_zero_point_change_to_the_top_eV": -0.02, "rev-vdW-DF2_prefactor_over_the_top_at_300_°C_per_s": "3.7e+12", "log10_rate_constant_per_s": {"rev-vdW-DF2": [13.0, 13.1, 13.1], "r²SCAN+rVV10": [13.0, 13.1, 13.1], "optB88-vdW": [13.0, 13.1, 13.1], "RPBE": [13.0, 13.1, 13.0], "range": [0.0, 0.0, 0.1], "range_without_RPBE": [0.0, 0.0, 0.0]}}}, "in_rev-vdW-DF2": {"apart": {"AlI3*": "Al to 1 Al and 1 Cu; I to 1 Al (×2)", "CuI*": "Cu to 5 Al and 1 Cu; I to 1 Al", "AlI4*": "I to 1 Al; I to 1 Cu", "Cu*": "Cu to 5 Al and 1 Cu"}, "along_the_path": {"before": {"eV_against_the_top_on_the_structures_mesh": -0.51, "parting_Cu5–I6_Å": 2.74, "forming_Al1–I6_Å": 6.24, "bonded": "Al to 1 Al and 1 Cu; I to 1 Al; Cu to 5 Al and 1 Cu; I to 1 Al and 1 Cu"}, "top": {"eV_against_the_top_on_the_structures_mesh": 0.0, "parting_Cu5–I6_Å": 4.2, "forming_Al1–I6_Å": 3.23, "bonded": "Al to 2 Al and 1 Cu; I to 1 Al; I to 1 Al and 1 Cu (×2); Cu to 5 Al and 1 Cu"}, "after": {"eV_against_the_top_on_the_structures_mesh": -0.02, "parting_Cu5–I6_Å": 4.31, "forming_Al1–I6_Å": 2.87, "bonded": "Al to 2 Al and 1 Cu; I to 1 Al; I to 1 Al and 1 Cu (×2); Cu to 5 Al and 1 Cu"}}, "at_the_top": {"bonds_to_the_slab_Å": {"Al1–Cu(s)": [2.51], "Al1–Al(s)": [2.85, 3.02], "I2–Al(s)": [2.8], "I3–Al(s)": [2.8], "I3–Cu(s)": [2.84], "Cu5–Al(s)": [2.37, 2.47, 2.56, 2.58, 2.63], "Cu5–Cu(s)": [2.52], "I6–Al(s)": [2.74], "I6–Cu(s)": [2.75]}, "own_bonds_Å": {"Al1–I2": 2.75, "Al1–I3": 3.09, "Al1–I4": 2.54, "Al1–I6": 3.23}, "bader_charge_e": -2.24, "bader_charges_e": {"Al1": 1.31, "I2": -0.67, "I3": -0.55, "I4": -0.68, "Cu5": -1.09, "I6": -0.56}, "work_function_eV": {"clean": 4.6, "with_it": 4.78}, "d_band_centre_of_the_bonded_atoms_when_clean_eV": -3.3, "largest_move_of_a_slab_atom_Å": 0.26, "wavenumbers_cm-1": "34i 17 27 29 39 51 54 57 65 70 93 102 113 116 131 171 225 340", "structure_Å": "Al1 0.00 0.00 1.82; I2 0.13 -2.58 2.77; I3 -3.08 -0.06 2.06; I4 0.09 1.84 3.57; Cu5 5.08 3.21 0.23; I6 3.22 -0.07 2.09; Al(s) 0.50 1.24 -0.70; Cu(s) -1.41 -0.39 -0.22; Al(s) 0.01 -2.39 -0.03; Al(s) -2.91 1.79 -0.04; Al(s) 5.53 3.66 -2.05; Al(s) 3.49 5.04 -0.57; Al(s) 6.53 1.20 -0.66; Cu(s) 7.53 3.51 -0.27; Al(s) 6.16 5.54 0.06; Al(s) 3.10 1.74 0.04; Cu(s) 4.55 -0.48 -0.28"}}, "notes": ["Past the top further bonds part, to give AlI3* + Cu* + I*, so the path doesn't end at the equation's products, and any backward rate follows only from detailed balance. ", "In rev-vdW-DF2, r²SCAN+rVV10, optB88-vdW, RPBE the top lies below the reactants or the products, so the barrier is only the rise to the higher of those."], "run_times": ["a search for a fragment's poses with the learned potential PET-MAD (76 atoms): 1,207 s on 16 vCPUs (Intel Xeon).", "a search for a step's saddles with the learned potential PET-MAD (78 atoms): 1,596 s on 16 vCPUs (Intel Xeon).", "rev-vdW-DF2 search for a saddle and its ends in our DFT code, with the learned potential PET-MAD choosing the steps, 2 runs (78 atoms): 475 to 594 s each on 16 vCPUs (Intel Xeon).", "rev-vdW-DF2 relaxation of a slab in our DFT code (72 atoms): 53 s on 16 vCPUs (Intel Xeon).", "rev-vdW-DF2 single point on a slab in our DFT code, with a search for lower electronic states, 3 runs (72 to 78 atoms): 18 to 486 s each on 16 vCPUs (AMD EPYC, Intel Xeon).", "r²SCAN+rVV10 single point on a slab in our DFT code, with a search for lower electronic states, 2 runs (72 to 78 atoms): 322 to 345 s each on 16 vCPUs (Intel Xeon).", "optB88-vdW single point on a slab in our DFT code, with a search for lower electronic states, 2 runs (72 to 78 atoms): 32 to 83 s each on 16 vCPUs (Intel Xeon).", "RPBE single point on a slab in our DFT code, with a search for lower electronic states, 2 runs (72 to 78 atoms): 27 to 101 s each on 16 vCPUs (AMD EPYC, Intel Xeon).", "searches for saddles and their ends with a learned potential, and not DFT (78 atoms): 11 s on one shared H100.", "rev-vdW-DF2 force constants of an adsorbate by finite differences in our DFT code (78 atoms): 352 s on 16 vCPUs (AMD EPYC)."]}